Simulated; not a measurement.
{"formula": "SrAlSi5O2N7", "space_group": "P1", "property": "Bader charges", "method": {"name": "r²SCAN, with Bader's analysis of the density", "program": "our DFT code", "known_error": "In our tests on over 100 crystals, our DFT code's and VASP's mean charges of an element differed by 0.01 e in the median, and by about 0.3 e at most, in perchlorates, where our DFT code's match a calculation with all the electrons."}, "notes": ["Sites are numbered by element in the order of the structure's list, and are given only where an element's atoms differ by 0.05 e or more.", "A Bader charge is not an oxidation state: in a salt it's usually smaller, and in an alloy it also counts how the atoms share the space.", "Our own script averages the atoms' charges, and gives any maximum of the density on a bond between two like atoms of a non-metal or metalloid to those atoms.", "The remaining notes are on the crystal's structure and ground state.", "The gap in r²SCAN is typically 20 to 30% too narrow, by our tests."], "structure": {"cell": {"a": 4.897, "b": 6.782, "c": 6.814, "alpha": 74.94, "beta": 69.41, "gamma": 68.91}, "sites": [["Sr", "1a", 0, 0, 0], ["Al", "1a", 0.5637, 0.4952, 0.1316], ["Si", "1a", 0.065, 0.2982, 0.3182], ["Si", "1a", 0.2277, 0.8231, 0.4648], ["Si", "1a", 0.2449, 0.4329, 0.8385], ["Si", "1a", 0.5581, 0.1079, 0.518], ["Si", "1a", 0.7322, 0.624, 0.6439], ["O", "1a", 0.3531, 0.7394, 0.2334], ["O", "1a", 0.8157, 0.4651, 0.4758], ["N", "1a", 0.0548, 0.651, 0.6694], ["N", "1a", 0.3768, 0.193, 0.754], ["N", "1a", 0.4328, 0.2638, 0.3018], ["N", "1a", 0.5072, 0.5268, 0.8728], ["N", "1a", 0.5132, 0.8595, 0.5328], ["N", "1a", 0.958, 0.0652, 0.4276], ["N", "1a", 0.9814, 0.4039, 0.0828]], "relaxed_in": "r²SCAN", "starting_structure": "a calculated one from the Materials Project"}, "values": {"mean_charges_e": {"Sr": 1.65, "Al": 2.53, "Si": 3.22, "O": -1.71, "N": -2.41}, "charges_of_unlike_sites_e": {"N1": -2.41, "N2": -2.33, "N3": -2.42, "N4": -2.42, "N5": -2.42, "N6": -2.42, "N7": -2.42}, "mean_basin_volumes_Å3": {"Sr": 20.9, "Al": 3.6, "Si": 3.1, "O": 16.1, "N": 17.6}}, "ground_state": {"method": "r²SCAN", "program": "our DFT code", "energy_above_hull_meV_per_atom": 21, "magnetic_order": "none"}, "run_times": {"this_property": ["Our DFT code, r²SCAN single point with Bader charges (16 atoms, 240 k-points): 20 s on 16 vCPUs (AMD EPYC)."]}}